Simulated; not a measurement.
{"material": "amorphous SiO₂/largely crystalline HfO₂ with an oxide layer of 75% Nb and 25% Ca", "family": "dipole layers between amorphous silica and largely crystalline hafnia", "design": {"dopant": "Ca", "codopant": "Nb", "share": 75}, "added_cations_1e14_per_cm2": {"Ca": 1.81, "Nb": 5.44}, "method": "Learned potentials made this structure. NEP89 quenched the two films, and PET-MAD relaxed them, and then, with every mass set to 25 u, melted the middle of the stack at 5000 K, held it at 3200 K for 4.5 ps, cooled it to 1400 K in 9 ps and then to 100 K, and relaxed it. r²SCAN at 500 eV (PAW, Γ point, dipole correction) then relaxed it for up to 12 steps, towards 0.12 eV/Å. Atoms tagged 0 stayed where the potentials put them, and those tagged 2 moved as one body. The undoped stacks' and crystalline oxides' values were calculated beforehand in the DFT code, with the same PAW files. A threshold shift is the vacuum step of a blank, which is the same stack with a layer of HfO₂, less this stack's.", "check_against_measurements": "This method missed its check: for six elements, differences between mean shifts were 0.32 V off, where 0.25 was allowed and predicting no change gives 0.44. That supports a large change's direction, and not its size. The other quantities are unchecked. No measured shift was compared for Ca. No measured shift was compared for Nb.", "limits": "There is no silicon channel, gate metal or fixed charge, and the layer was put at the interface by hand. The potentials have no explicit long-range electrostatics. PET-MAD's energies favour large dipoles more than r²SCAN's do, so it probably exaggerates differences between layers. The slab's free faces can set its gap. The melt's height is fixed by an assumed volume for each oxide, which the added thickness mostly repeats.", "note": "This is one small glass. Its step scatters from glass to glass by 0.6 to 1.2 V, depending on the layer, so only the mean of many is a prediction. A state's shares are as the DFT code divides it among the atoms, and another division would give other shares.", "zero_of_the_shifts": "The blank only adds HfO₂ to HfO₂, which should shift nothing, yet its vacuum step lies 0.26 ± 0.05 V from that of the stack with no layer, for an unknown cause. So the zero of these shifts is unsure by about that much, and those from the blank were mostly more negative than the measured ones.", "threshold_shift_of_all_cells_V": {"mean": -0.289, "standard_error": 0.073, "cells": 126, "mean_from_the_stack_with_no_layer": -0.029}, "r2SCAN": {"vacuum_step_hafnia_less_silica_eV": -1.501, "slab_gap_eV": 3.732, "highest_filled_state_shares": {"O": 0.95, "Si": 0.0, "Hf": 0.02, "Nb": 0.03, "Ca": 0.0}, "lowest_empty_state_shares": {"O": 0.33, "Si": 0.01, "Hf": 0.02, "Nb": 0.64, "Ca": 0.0}, "threshold_shift_V": 0.33, "largest_force_left_eV_per_angstrom": 0.113, "dopants": {"Ca": {"effective_coordination_number": 5.49, "oxygen_bond_angstrom": 2.409, "share_of_its_oxygens_on_Si": 0.08, "share_of_its_oxygens_on_Hf": 0.5}, "Nb": {"effective_coordination_number": 4.56, "oxygen_bond_angstrom": 1.908, "share_of_its_oxygens_on_Si": 0.17, "share_of_its_oxygens_on_Hf": 0.43}}, "Si_O_Si_bridges": 46, "oxygens_on_one_Si": 4, "O_O_bonds": 0}, "structure_from_the_learned_potentials": {"cell_angstrom": [10.5, 10.5, 29.0], "elements": "O O O O O Si Si O O O O O O O Si O O Si O O O Si Si Si Si O O Si O O O Si O Si O O O O O O O Si O O O Si O Si O O Si Si O O Si O Si O O Si Si O O O Si O Si O O Si O Si Hf Hf Hf Hf Hf O O O O Hf O O Hf O Hf Hf Hf O O O O Hf O Hf O O O O O O O O O O O O O O O Hf Hf O Hf O Hf O O O Hf O Hf O O O O Hf O Hf O Hf Hf Hf O O O O O O O O O Hf O Nb O O O O O O Nb O O Ca O O Nb Nb O O Nb O Nb O Ca O O", "tags": "1110111100111110000111101000101100000110110110000100000100101100011000012121212121222121221112221112222122112112122122121111221111112122122122111111111111111111111111111", "positions_angstrom": [[2.418, 7.414, 12.776], [2.602, 7.158, 10.047], [2.211, 4.223, 9.679], [6.349, 4.383, 5.531], [6.889, 8.887, 9.138], [3.111, 7.943, 11.43], [1.254, 4.113, 12.707], [4.717, 7.917, 11.715], [3.03, 7.819, 5.884], [0.044, 4.913, 8.262], [10.19, 0.352, 9.71], [8.118, 4.806, 10.892], [8.149, 10.197, 11.172], [5.726, 5.554, 11.24], [1.328, 1.292, 12.554], [4.617, 9.996, 6.052], [5.6, 1.878, 5.538], [1.66, 4.864, 8.318], [2.139, 3.711, 7.286], [1.266, 5.123, 13.962], [7.381, 7.69, 11.399], [6.71, 5.0, 10.053], [2.471, 8.599, 9.204], [7.954, 4.515, 5.796], [6.014, 6.982, 11.974], [3.749, 8.804, 8.232], [10.024, 2.492, 7.217], [2.183, 3.877, 5.665], [6.414, 3.44, 9.598], [4.959, 3.397, 7.611], [0.116, 0.276, 12.253], [9.233, 3.638, 11.051], [3.728, 3.622, 5.235], [8.817, 10.15, 5.932], [9.662, 0.844, 5.2], [1.021, 2.878, 5.07], [1.15, 9.013, 8.23], [2.277, 0.688, 13.712], [6.617, 6.216, 8.936], [2.187, 6.271, 7.723], [0.052, 4.396, 11.635], [2.832, 3.081, 10.648], [5.723, 0.973, 8.01], [9.397, 8.43, 9.654], [2.68, 9.385, 10.67], [6.803, 7.678, 8.082], [1.872, 5.429, 5.256], [10.202, 9.527, 8.714], [5.679, 7.827, 6.913], [1.948, 1.785, 11.116], [5.149, 3.364, 5.983], [10.038, 2.383, 5.589], [9.385, 9.998, 7.433], [8.171, 4.303, 7.411], [5.798, 0.552, 6.428], [4.13, 2.381, 9.931], [9.48, 3.697, 8.159], [8.848, 3.365, 5.049], [8.991, 2.157, 11.68], [4.233, 8.568, 6.718], [7.965, 8.798, 10.38], [9.367, 3.046, 9.562], [7.244, 10.468, 6.048], [8.555, 5.945, 5.279], [9.135, 7.288, 5.998], [2.761, 3.982, 12.046], [5.344, 2.444, 8.829], [8.223, 7.359, 7.357], [0.26, 7.228, 6.176], [1.817, 6.752, 6.211], [8.934, 8.699, 5.197], [9.463, 0.664, 11.165], [0.861, 1.316, 23.514], [5.166, 4.805, 19.834], [3.455, 3.066, 22.43], [10.319, 8.223, 19.782], [8.704, 6.566, 22.406], [3.73, 3.06, 20.182], [2.339, 4.814, 22.134], [9.103, 4.841, 18.231], [7.584, 4.817, 22.122], [2.472, 3.125, 18.511], [4.826, 3.07, 23.903], [7.268, 10.06, 23.94], [6.12, 1.314, 23.526], [8.962, 9.892, 20.116], [3.456, 6.568, 22.427], [7.823, 3.145, 18.574], [8.702, 10.066, 22.405], [2.012, 3.063, 23.951], [6.516, 4.753, 18.237], [1.262, 8.241, 18.142], [1.654, 10.104, 16.646], [6.121, 4.816, 23.523], [10.07, 3.065, 23.881], [0.865, 4.813, 23.516], [3.742, 10.118, 20.284], [8.346, 1.129, 14.124], [1.148, 8.602, 14.792], [4.865, 1.322, 21.944], [4.866, 8.316, 21.943], [7.269, 6.566, 23.937], [2.011, 6.566, 23.943], [6.28, 10.14, 19.989], [7.585, 8.315, 22.119], [10.112, 1.319, 21.925], [6.295, 3.104, 20.128], [9.004, 3.162, 20.274], [10.113, 8.32, 21.926], [9.304, 7.818, 18.04], [1.011, 3.132, 20.035], [6.122, 8.313, 23.521], [7.698, 6.533, 18.466], [7.269, 3.067, 23.939], [0.864, 8.317, 23.514], [3.707, 6.507, 20.271], [3.454, 10.069, 22.426], [4.825, 10.069, 23.898], [6.531, 1.459, 18.319], [2.01, 10.066, 23.947], [2.467, 10.0, 18.618], [8.956, 6.562, 20.256], [5.177, 1.368, 19.901], [6.723, 8.38, 18.317], [10.071, 6.567, 23.881], [4.825, 6.567, 23.903], [1.057, 6.558, 20.038], [5.218, 8.367, 19.809], [0.632, 6.597, 16.116], [2.525, 6.546, 18.617], [4.03, 1.19, 18.179], [10.393, 4.833, 19.809], [8.702, 3.067, 22.406], [10.465, 1.321, 19.842], [2.337, 1.318, 22.131], [10.113, 4.814, 21.928], [7.085, 6.424, 16.402], [2.34, 8.32, 22.133], [4.863, 4.82, 21.944], [0.993, 9.957, 20.008], [10.069, 10.072, 23.88], [7.584, 1.315, 22.128], [6.243, 6.567, 19.973], [7.738, 10.155, 18.43], [8.88, 5.239, 14.525], [0.1, 8.549, 16.381], [3.399, 6.532, 15.578], [0.856, 2.672, 13.32], [3.778, 8.294, 18.38], [0.182, 1.656, 15.67], [1.493, 1.345, 18.484], [8.288, 2.923, 16.488], [5.336, 1.23, 16.56], [3.962, 0.425, 15.659], [6.372, 6.774, 13.548], [10.318, 4.336, 16.058], [2.499, 2.762, 16.403], [5.419, 2.893, 15.952], [8.757, 1.212, 15.781], [1.924, 6.855, 14.6], [6.968, 0.199, 16.344], [9.39, 9.991, 16.796], [2.015, 1.136, 15.576], [1.325, 4.807, 18.183], [7.906, 6.699, 14.763], [9.083, 8.072, 15.087], [5.137, 5.098, 16.291], [9.047, 1.39, 18.455], [3.853, 4.899, 18.218]]}, "structure_after_r2SCAN": {"cell_angstrom": [10.5, 10.5, 29.0], "elements": "O O O O O Si Si O O O O O O O Si O O Si O O O Si Si Si Si O O Si O O O Si O Si O O O O O O O Si O O O Si O Si O O Si Si O O Si O Si O O Si Si O O O Si O Si O O Si O Si Hf Hf Hf Hf Hf O O O O Hf O O Hf O Hf Hf Hf O O O O Hf O Hf O O O O O O O O O O O O O O O Hf Hf O Hf O Hf O O O Hf O Hf O O O O Hf O Hf O Hf Hf Hf O O O O O O O O O Hf O Nb O O O O O O Nb O O Ca O O Nb Nb O O Nb O Nb O Ca O O", "tags": "1110111100111110000111101000101100000110110110000100000100101100011000012121212121222121221112221112222122112112122122121111221111112122122122111111111111111111111111111", "positions_angstrom": [[2.445, 7.311, 12.736], [2.604, 7.141, 10.02], [2.21, 4.205, 9.672], [6.349, 4.383, 5.531], [6.887, 8.889, 9.132], [3.115, 7.906, 11.406], [1.25, 4.017, 12.679], [4.725, 7.909, 11.663], [3.03, 7.819, 5.884], [0.044, 4.913, 8.262], [10.161, 0.35, 9.704], [8.116, 4.791, 10.874], [8.128, 10.169, 11.172], [5.713, 5.532, 11.214], [1.337, 1.204, 12.487], [4.617, 9.996, 6.052], [5.6, 1.878, 5.538], [1.66, 4.864, 8.318], [2.139, 3.711, 7.286], [1.247, 5.008, 13.944], [7.381, 7.659, 11.375], [6.707, 4.99, 10.036], [2.467, 8.592, 9.197], [7.954, 4.515, 5.796], [6.007, 6.963, 11.941], [3.749, 8.804, 8.232], [10.024, 2.492, 7.217], [2.183, 3.877, 5.665], [6.42, 3.426, 9.586], [4.959, 3.397, 7.611], [0.095, 0.219, 12.22], [9.214, 3.608, 11.043], [3.728, 3.622, 5.235], [8.817, 10.15, 5.932], [9.662, 0.844, 5.2], [1.021, 2.878, 5.07], [1.15, 9.013, 8.23], [2.304, 0.558, 13.602], [6.616, 6.215, 8.93], [2.187, 6.271, 7.723], [0.046, 4.338, 11.629], [2.823, 3.04, 10.616], [5.723, 0.973, 8.01], [9.399, 8.42, 9.65], [2.669, 9.358, 10.673], [6.803, 7.678, 8.082], [1.872, 5.429, 5.256], [10.202, 9.527, 8.714], [5.679, 7.827, 6.913], [1.925, 1.739, 11.049], [5.149, 3.364, 5.983], [10.038, 2.383, 5.589], [9.385, 9.998, 7.433], [8.171, 4.303, 7.411], [5.798, 0.552, 6.428], [4.132, 2.368, 9.912], [9.48, 3.697, 8.159], [8.848, 3.365, 5.049], [8.955, 2.131, 11.676], [4.233, 8.568, 6.718], [7.964, 8.779, 10.369], [9.363, 3.027, 9.554], [7.244, 10.468, 6.048], [8.555, 5.945, 5.279], [9.135, 7.288, 5.998], [2.761, 3.905, 12.031], [5.347, 2.437, 8.82], [8.223, 7.359, 7.357], [0.26, 7.228, 6.176], [1.817, 6.752, 6.211], [8.934, 8.699, 5.197], [9.432, 0.639, 11.161], [0.798, 1.107, 23.447], [5.109, 4.606, 19.765], [3.393, 2.857, 22.362], [10.257, 8.028, 19.723], [8.641, 6.357, 22.338], [3.674, 2.851, 20.108], [2.276, 4.606, 22.066], [9.047, 4.655, 18.161], [7.522, 4.608, 22.054], [2.419, 2.927, 18.444], [4.764, 2.861, 23.835], [7.206, 9.851, 23.872], [6.058, 1.105, 23.458], [8.907, 9.696, 20.069], [3.394, 6.359, 22.359], [7.776, 2.952, 18.492], [8.639, 9.857, 22.338], [1.95, 2.854, 23.883], [6.462, 4.564, 18.171], [1.212, 8.068, 18.107], [1.717, 9.918, 16.581], [6.058, 4.607, 23.455], [10.008, 2.856, 23.814], [0.802, 4.604, 23.449], [3.697, 9.92, 20.217], [8.384, 0.906, 14.085], [1.126, 8.466, 14.722], [4.803, 1.113, 21.876], [4.804, 8.107, 21.875], [7.207, 6.357, 23.87], [1.949, 6.357, 23.875], [6.233, 9.943, 19.94], [7.522, 8.106, 22.051], [10.05, 1.11, 21.857], [6.24, 2.911, 20.059], [8.945, 2.963, 20.198], [10.051, 8.111, 21.859], [9.242, 7.636, 17.988], [0.96, 2.937, 19.967], [6.06, 8.104, 23.454], [7.64, 6.345, 18.414], [7.206, 2.858, 23.872], [0.802, 8.108, 23.446], [3.639, 6.29, 20.204], [3.391, 9.86, 22.358], [4.762, 9.86, 23.83], [6.498, 1.256, 18.276], [1.948, 9.858, 23.879], [2.416, 9.802, 18.573], [8.894, 6.359, 20.192], [5.125, 1.173, 19.833], [6.656, 8.188, 18.264], [10.009, 6.358, 23.813], [4.762, 6.358, 23.835], [0.993, 6.354, 19.962], [5.161, 8.17, 19.745], [0.666, 6.451, 16.086], [2.46, 6.343, 18.551], [4.006, 0.974, 18.094], [10.333, 4.631, 19.741], [8.64, 2.858, 22.339], [10.418, 1.121, 19.781], [2.275, 1.109, 22.064], [10.051, 4.605, 21.861], [7.059, 6.253, 16.341], [2.278, 8.111, 22.065], [4.801, 4.612, 21.876], [0.938, 9.758, 19.961], [10.006, 9.863, 23.812], [7.522, 1.106, 22.06], [6.18, 6.367, 19.916], [7.684, 9.958, 18.391], [8.839, 5.128, 14.438], [0.11, 8.387, 16.328], [3.411, 6.395, 15.512], [0.873, 2.568, 13.28], [3.725, 8.078, 18.322], [0.216, 1.413, 15.573], [1.452, 1.142, 18.44], [8.316, 2.731, 16.431], [5.342, 1.02, 16.497], [4.002, 0.251, 15.528], [6.343, 6.72, 13.512], [10.258, 4.223, 16.002], [2.51, 2.557, 16.338], [5.453, 2.703, 15.964], [8.795, 1.014, 15.736], [1.939, 6.73, 14.544], [7.002, 0.01, 16.316], [9.442, 9.818, 16.783], [2.059, 0.943, 15.487], [1.255, 4.596, 18.106], [7.871, 6.584, 14.714], [9.075, 7.923, 15.07], [5.1, 4.906, 16.215], [9.008, 1.188, 18.391], [3.794, 4.702, 18.142]]}, "run_times": ["melt and quench of 2 cells with the learned potential PET-MAD, 64 runs (169 atoms): 3,051 to 6,367 s each on 4 vCPUs (AMD EPYC).", "r²SCAN relaxation, 128 runs (169 atoms): 98 to 828 s each on 16 vCPUs (AMD EPYC, Intel Xeon).", "HSE06 single point, 3 runs (169 atoms): 492 to 898 s each on 16 vCPUs (AMD EPYC, Intel Xeon)."]}